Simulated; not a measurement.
{"formula": "Sc2GeO5", "space_group": "C2/c", "property": "dielectric response", "method": {"name": "r²SCAN perturbation theory, at 0 K", "program": "dft", "known_error": "In our tests against measurements, in r²SCAN, electronic permittivities under 5, in transition metals' compounds, were typically 10% off (4 crystals), and static ones under 20 were 4% off (85, mostly measured at room temperature)."}, "notes": ["The indices and the reflectance, at normal incidence, hold well below the gap and above the vibrations, and the polarisability is by Clausius and Mossotti's relation. A single permittivity is a mean over directions, and the single index and the reflectance follow from the mean electronic permittivity. The principal indices are listed lowest first, and the birefringence is their spread.", "Tensors have x along a and y in the plane of a and b, and a Born tensor is that of the atom at its site's listed position, with a row for each direction of the field. An element's sites are numbered in the structure's order.", "The listed frequencies are harmonic, at Γ and transverse, with each degenerate set given once. Stability away from Γ wasn't calculated.", "The remaining notes are on the crystal's structure and ground state.", "A crystal with this formula and space group has been made, but this one began from another, predicted structure, and needn't have the same arrangement of atoms.", "The gap in r²SCAN is typically 20 to 30% too narrow, by our tests."], "values": {"static_permittivity": 17.7, "electronic_permittivity": 3.77, "ionic_permittivity": 13.9, "refractive_index": 1.94, "principal_refractive_indices": [1.93, 1.932, 1.965], "birefringence": 0.035, "reflectance_below_the_gap": 0.103, "electronic_polarisability_Å3_per_formula_unit": 11.4, "static_permittivity_tensor": [[12.5, 0, 5.0], [0, 15.4, 0], [5.0, 0, 25.1]], "electronic_permittivity_tensor": [[3.86, 0, -0.02], [0, 3.73, 0], [-0.02, 0, 3.74]], "born_charges_e": [{"site": "Sc1", "mean": 3.75, "tensor": [[3.72, 0.12, -0.2], [0.16, 3.75, 0.26], [-0.29, 0.28, 3.77]]}, {"site": "Sc2", "mean": 3.79, "tensor": [[4.02, -0.65, -0.01], [-0.44, 3.74, -0.11], [0.14, -0.02, 3.61]]}, {"site": "Ge", "mean": 3.53, "tensor": [[3.68, -0.14, 0.08], [-0.07, 3.39, 0.02], [0.06, 0.2, 3.51]]}, {"site": "O1", "mean": -2.43, "tensor": [[-3.13, -0.41, 0.48], [-0.41, -1.91, 0.04], [0.47, 0.01, -2.27]]}, {"site": "O2", "mean": -2.13, "tensor": [[-1.53, 0.35, -0.52], [0.37, -2.32, -0.16], [-0.58, -0.06, -2.54]]}, {"site": "O3", "mean": -2.22, "tensor": [[-2.2, 0.29, 0.49], [0.36, -2.72, -0.14], [0.48, -0.15, -1.74]]}, {"site": "O4", "mean": -2.17, "tensor": [[-3.05, -0.25, 0.07], [-0.32, -1.38, -0.24], [0.07, -0.23, -2.08]]}, {"site": "O5", "mean": -2.11, "tensor": [[-1.51, 0.29, -0.39], [0.28, -2.56, -0.13], [-0.35, -0.16, -2.27]]}], "infrared_active_frequencies_cm-1": [67, 109, 121, 121, 143, 151, 152, 171, 185, 196, 209, 215, 235, 237, 250, 256, 275, 284, 295, 318, 319, 343, 344, 374, 378, 393, 411, 413, 425, 447, 456, 475, 484, 531, 556, 597, 655, 729, 738, 744, 767, 786, 810, 819, 830], "permittivity_that_each_adds": [4.62, 0.14, 0.0, 0.89, 0.41, 0.41, 0.05, 0.04, 0.09, 0.03, 0.44, 1.01, 0.15, 0.07, 0.36, 0.03, 0.54, 0.17, 0.09, 0.02, 0.3, 0.04, 0.16, 0.55, 0.62, 0.08, 0.02, 0.54, 0.46, 0.25, 0.11, 0.01, 0.04, 0.06, 0.03, 0.6, 0.13, 0.17, 0.02, 0.04, 0.08, 0.0, 0.05, 0.01, 0.01], "other_optical_frequencies_cm-1": [88, 102, 117, 135, 153, 156, 167, 174, 179, 184, 208, 213, 218, 222, 225, 230, 259, 270, 278, 293, 312, 325, 329, 338, 343, 351, 372, 385, 401, 412, 418, 436, 442, 464, 473, 473, 492, 525, 615, 652, 773, 775, 782, 822, 832, 849, 853, 855], "highest_polar_longitudinal_frequency_cm-1": 870}, "structure": {"cell": {"a": 13.959, "b": 6.533, "c": 10.139, "beta": 120.41}, "sites": [["Sc", "8f", 0.0476, 0.2521, -0.0041], ["Sc", "8f", 0.1384, 0.3808, 0.3477], ["Ge", "8f", 0.1824, 0.1022, 0.8117], ["O", "8f", 0.0108, 0.4025, 0.3894], ["O", "8f", 0.0748, 0.0344, 0.6302], ["O", "8f", 0.131, 0.3058, 0.8701], ["O", "8f", 0.1981, 0.3346, 0.1933], ["O", "8f", 0.2028, 0.0902, 0.4412]], "relaxed_in": "r²SCAN", "starting_structure": "a calculated one from the Alexandria database"}, "ground_state": {"method": "r²SCAN", "program": "dft", "energy_above_hull_meV_per_atom": 44, "magnetic_order": "none"}, "notes_on_the_results": {"notes": ["Of the 13.9 that the ions add to the mean permittivity, 4.62 comes from the vibration at 67 cm⁻¹ (kinetic energy 48% Sc and 48% O). The polar vibrations' mean frequency, weighted by what each adds and taken over inverse squares, is 106 cm⁻¹.", "The lowest optical vibration's kinetic energy is 48% Sc and 48% O, and the highest one's 94% O.", "The structure's symmetry forbids piezoelectricity.", "The remaining notes are on the crystal's structure and ground state.", "The crystal lies 44 meV per atom above another structure of this formula, one from the Materials Project in space group C2/c too but with its atoms arranged differently."]}, "run_times": {"this_property": ["r²SCAN DFPT Γ-point phonons, permittivity and Born charges with their ground state (32 atoms, 30 k-points, further k-points of its own for the field's response): 70 s on 16 vCPUs (AMD EPYC)."]}}